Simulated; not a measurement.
{"formula": "La3Ti2O7", "space_group": "I4/mmm", "property": "magnetic ground state among collinear orders", "method": {"name": "r²SCAN", "program": "dft", "known_error": "On oxides and halides that come out as metals without a U in our tests, it told rightly whether a magnet has a net moment or is an antiferromagnet in 25 of 44, and gave moments to 32 of 38 that have no magnetic order. Its competing phases and elements may have used any of our builds. Put on one zero, their energies agreed within 0.13 meV per atom in nine of ten, but about one magnetic run in fifty ended in another state."}, "notes": ["The moments are spins alone, and a site's is that within a sphere whose radius is about 0.4 of its atom's shortest bond.", "Without a U, r²SCAN can turn an insulating oxide or halide with moments into a metal.", "r²SCAN can give a metal moments that are too large, or that the real one lacks, and can choose the wrong order."], "caution": "Some of these results are doubtful; see the notes after them.", "structure": {"cell": {"a": 3.924, "c": 20.527}, "sites": [["La", "2a", 0, 0, 0], ["La", "4e", 0, 0, 0.1846], ["Ti", "4e", 0, 0, 0.4032], ["O", "2b", 0, 0, 0.5], ["O", "4e", 0, 0, 0.2984], ["O", "8g", 0, 0.5, 0.0973]], "relaxed_in": "r²SCAN", "starting_structure": "a calculated one from the Alexandria database"}, "values": {"magnetic_order": "antiferromagnetic", "kind_of_order_is_decided_in_this_method": true, "net_moment_μB_per_formula_unit": 0.0, "site_moments_μB": {"Ti": [0.43, -0.43]}, "list_of_orders": [{"order": "the ground state's order (spins opposed in 1/5 of the Ti–Ti pairs at 3.93 Å and all at 6.87 Å)", "energy_meV_per_magnetic_atom": -18.2}, {"order": "spins opposed in 1/5 of the Ti–Ti pairs at 3.93 Å and none at 6.87 Å", "energy_meV_per_magnetic_atom": -10.7}, {"order": "spins opposed in 3/5 of the Ti–Ti pairs at 3.93 Å and half at 6.87 Å (0.3 μB on Ti)", "energy_meV_per_magnetic_atom": -2.8}, {"order": "no moments", "energy_meV_per_magnetic_atom": 0}]}, "ground_state": {"method": "r²SCAN", "program": "dft", "energy_above_hull_meV_per_atom": 73}, "notes_on_the_results": {"notes": ["By their coarse meshes of k-points, the list's energies can be several meV off.", "Spins are parallel out to 3.92 Å, and opposed in all of the Ti–Ti pairs at 3.98 Å and in none at 5.55 Å. The spins form alternating (001) layers, 4.0 to 6.3 Å apart. The pairs that O bridges at over 140° are Ti–O–Ti at 3.92 Å (179°), all parallel; and Ti–O–Ti at 3.98 Å (180°), all opposed.", "This is the lowest state found from ten collinear starts. The list's distances and energies, per Ti, are from rougher runs with fewer k-points, on the structure relaxed from parallel spins. With the two compared states relaxed and with the full k-points, this state lies 21 meV per Ti below the state without moments."]}}